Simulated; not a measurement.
{"formula": "AgCuTiTe3", "space_group": "C2/m", "property": "Bader charges", "method": {"name": "r²SCAN+rVV10, with Bader's analysis of the density", "program": "our DFT code", "known_error": "In our tests on over 100 crystals, our DFT code's and VASP's mean charges of an element differed by 0.01 e in the median, and by about 0.3 e at most, in perchlorates, where our DFT code's match a calculation with all the electrons."}, "notes": ["Sites are numbered by element in the order of the structure's list, and are given only where an element's atoms differ by 0.05 e or more.", "A Bader charge is not an oxidation state: in a salt it's usually smaller, and in an alloy it also counts how the atoms share the space.", "Our own script averages the atoms' charges, and gives any maximum of the density on a bond between two like atoms of a non-metal or metalloid to those atoms.", "The values leave out spin–orbit coupling.", "The remaining notes are on the crystal's structure and ground state.", "r²SCAN+rVV10 puts Cu's and Ag's filled d levels too high, so such a compound's gap is typically 0.6 to 1.1 eV too narrow, and can close."], "values": {"mean_charges_e": {"Ag": 0.03, "Cu": 0.14, "Ti": 1.49, "Te": -0.55}, "charges_of_unlike_sites_e": {"Te1": -0.59, "Te2": -0.64, "Te3": -0.42}, "mean_basin_volumes_Å3": {"Ag": 21.5, "Cu": 14.8, "Ti": 11.3, "Te": 33.2}}, "structure": {"cell": {"a": 20.489, "b": 4.057, "c": 7.108, "beta": 94.46}, "sites": [["Ag", "4i", 0.0394, 0, 0.172], ["Cu", "4i", 0.283, 0, 0.5709], ["Ti", "4i", 0.3513, 0, 0.9276], ["Te", "4i", 0.0981, 0, 0.8376], ["Te", "4i", 0.2461, 0, 0.2107], ["Te", "4i", 0.4094, 0, 0.606]], "relaxed_in": "r²SCAN+rVV10", "starting_structure": "a calculated one, made by putting other elements into a structure from the Materials Project or the Crystallography Open Database and relaxing it with the learned potential PET-OMat"}, "ground_state": {"method": "r²SCAN+rVV10", "program": "our DFT code", "energy_above_hull_meV_per_atom": 37, "magnetic_order": "none"}, "run_times": {"this_property": ["Our DFT code, r²SCAN+rVV10 single point with Bader charges (12 atoms, 144 k-points): 17 s on 16 vCPUs (AMD EPYC)."]}}